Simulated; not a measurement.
{"film": "amorphous In–Ga–Zn oxide (In:Ga:Zn = 4:2:3)", "defect": "one added H", "method": "Plane-wave PAW DFT in VASP 6.6.1, with the potentials In_d, Ga_d_GW, Zn, O and H, at 450 eV, in a periodic amorphous cell of about 72 metal atoms, made self-consistent at the one k-point (¼, ¼, ¼). Each run begins with a rough one in PBEsol, which in a charged cell gives a BRMIX warning, as it starts from neutral atoms. Every run is a single point at a structure that r²SCAN relaxed in our DFT code, in a cell that a learned potential had quenched. A defect's structure is a minimum from a search about one site. It needn't be the lowest there, nor its charge the stable one. The cell has one defect for about 100 O, and a uniform background cancels any charge. Its O are matched to the perfect film's by the least movement, which also names any vacant site, and a distance from the defect is from the nearest of that site and its H. r²SCAN and LAK are meta-GGAs, and HSE06 is a screened hybrid. A shift is a core electron's binding energy, as XPS sees it, less its element's mean in the perfect cell. An initial-state shift has no hole, and is that of the depth of r²SCAN's 1s level, for the metals too. A shift with the hole comes from the cost in total energy of taking an electron from one atom's O 1s, In 3d, Ga 2p or Zn 2p shell and out of the cell, while the valence electrons relax, without spin, and the atoms and the other core electrons are held. That cost less the 1s level's depth is set against its mean over eight O, or two atoms of that metal, drawn at random from the perfect cell, and the difference is added to the initial-state shift. A defect's cell is aligned with the perfect one on the levels of the half of the atoms that lie furthest from the defect. The atoms described are any hydroxyl's O, the nearest metal to any H on metal and, where electrons are trapped, the nearby metal or pair of metals whose spheres gain most s electrons in r²SCAN. Beside an H, those must also match the metals that hold the electrons in our DFT code. If that leaves no O or no metal, the most changed one is added, which is that within 4 Å whose 1s level the defect moves most, up or down. In, Ga and Zn count as bonded to O within 2.65, 2.35 and 2.5 Å, and to H within 2.45, 2.2 and 2.25, and H to O within 1.3.", "film's_making": "The film is modelled by 6 cubic, periodic and stoichiometric cells of 168 atoms, with no surface and no hydrogen of their own. A learned potential cooled each from a melt, at 10 K/ps from 1,900 to 700 K, at no pressure. 2 more of this film's cells were dropped for beginning to crystallise. r²SCAN relaxed the cells to zero pressure, though a cube keeps a shear stress of about 1 GPa, and aged them: it put a vacancy (neutral, and +2) or a proton at each O, or a hydride beside each metal atom, relaxed, undid that and relaxed again, and kept any form that was over 0.04 eV lower with no O–O or metal–metal bond. A wider search can still find lower ones. A sputtered or ALD film isn't made so, and its structure may differ.", "known_errors": "An initial-state shift can have the wrong sign beside a defect: in our first 450 or so defects, r²SCAN's hole added 0.4 to 1.0 eV at a hydroxyl, and took 0.3 to 1.0 eV from a metal with trapped electrons, 0.2 ± 0.1 from a hydride's metal and 0.1 ± 0.2 from an O beside a vacancy. Beside a charged defect that was alone, with no free carriers, the shifts would be roughly 0.2 eV higher for each positive charge and lower for each negative one, which can be 100% of them, and that isn't added. The few drawn atoms leave the zero of the shifts with a hole unsure by about 0.04 eV, or 8% of a shift of 0.5 eV. In five defects' cells, a cutoff of 600 eV or four k-points moved r²SCAN's shifts by at most 0.01 eV, or 2% of their mean size. Between gases, such shifts were within about 5% of those of PySCF with all electrons, though each metal had only two or three gases. No larger cell was tried, and no second code has repeated a film.", "lab_check": "Against hydroxyls' measured O 1s shifts in eight crystalline hydroxides and oxyhydroxides, r²SCAN's were 14% (0.16 eV) off on average, mostly too small, which passes our bar of 25%. LAK's and HSE06's were 12% off. In amorphous InGaZnO₄, ZnGa₂O₄ and ZnAl₂O₄, seven separations of O 1s from a metal's line, less the same in that metal's own oxide, were 92% (0.23 eV) off in r²SCAN, which misses that bar, though the sources themselves scatter by 0.1 to 0.3 eV. The shifts of metal–metal bonds in GaSe and InSe had the right sign and were 33% too small, but are too few for a test. No shift at a vacancy or a hydride was checked.", "series": "XPS shifts: added H atoms in amorphous In–Ga–Zn oxide (In:Ga:Zn = 4:2:3)", "cell": {"name": "cell 1, site 167", "atoms_with_no_defect": "In32 Ga16 Zn24 O96", "side_Å": 12.83, "film's_density_g/cm³": 6.04}, "charge": "−1", "hydrogen_is": "a hydroxyl", "atoms_within_4_Å_of_the_defect_or_described_below,_by_their_numbers_in_this_cell,_xyz_in_Å": "H 168: 0.00 0.00 0.00; O 107: -0.43 -0.67 -0.57; O 105: 1.31 0.81 1.26; O 125: -0.82 -0.86 2.05; Ga 41: -0.91 -2.17 0.61; Zn 55: 0.43 -0.61 -2.34; O 111: -2.29 1.28 -0.17; Ga 33: 0.90 -0.40 2.62; O 96: 1.92 0.44 -2.11; Ga 38: 0.48 2.42 1.56; In 8: -2.58 -0.40 -1.43; O 102: 0.84 -2.91 0.44; O 128: 0.35 3.23 -0.06; In 27: -2.57 0.77 1.94; O 167: -1.07 2.09 2.49; O 75: -1.32 -0.37 -3.14; In 6: 1.56 2.46 -2.00; Zn 61: 3.22 1.30 0.95; O 140: -0.63 2.54 -2.64; In 30: -1.74 3.20 -0.78; O 151: 3.72 -0.43 0.28; O 123: 0.58 -2.53 -2.80; O 78: 1.97 -1.85 2.80; In 18: -3.42 -3.13 -0.50", "about_this_form": ["In r²SCAN this form's highest filled level lies over the conduction edge or within 0.3 eV of it, so in a larger cell the band may take its electrons.", "Its H is bonded as at charge +1, and metals nearby trap the two further electrons. Except in Ga-rich films with no In, such forms nearly always lie over their site's form at +1 in HSE06, even with the Fermi level at the conduction edge.", "The film doesn't go back once this defect is undone, so its changes include a lasting rearrangement."], "atoms": [{"line": "O 1s of atom 107", "is": "a hydroxyl's O", "neighbours_(and_how_many_O_each_metal_has)": "Ga at 1.97 Å (4 O), Zn at 1.97 Å (4 O), In at 2.33 Å (6 O); H at 0.977 Å", "from_the_defect_Å": 0.98, "in_the_perfect_film": "Ga at 1.79 Å (4 O), In at 2.14 Å (6 O), In at 2.16 Å (5 O)", "moved_from_there_Å": 1.94, "initial-state_shift_in_r²SCAN_eV": 0.49, "of_which_the_change_from_the_perfect_film_eV": 0.33, "shift_with_the_hole_eV": {"r²SCAN": 1.15, "LAK": 1.21, "HSE06": 1.13}}, {"line": "In 3d of atom 18", "is": "a metal with a share of the trapped electrons", "neighbours": "O at 2.10, 2.18, 2.21 and 2.22 Å; nearest metal Ga at 2.91 Å", "from_the_defect_Å": 4.66, "in_the_perfect_film": "O at 2.04, 2.11, 2.15, 2.16 and 2.18 Å; nearest metal Zn at 3.02 Å", "moved_from_there_Å": 0.26, "s_electrons_gained_in_r²SCAN": 0.09, "initial-state_shift_in_r²SCAN_eV": -0.05, "of_which_the_change_from_the_perfect_film_eV": 0.1, "shift_with_the_hole_eV": {"r²SCAN": -0.61, "LAK": -0.65, "HSE06": -0.67}}], "other_atoms_within_4_Å": {"columns": "the atom (and its neighbours), its distance from the defect in Å, its initial-state shift in r²SCAN, and the change in that from the perfect film, in eV", "rows": ["O 105 (Ga2Zn) 1.99 0.17 0.29", "O 125 (InGa2Zn) 2.37 -0.02 -0.30", "Ga 41 (4 O) 2.43 0.16 0.10", "Zn 55 (4 O, was 3 O) 2.46 -0.05 -0.91", "O 111 (In3Ga, was In3) 2.63 -0.34 0.03", "Ga 33 (4 O) 2.80 0.00 0.12", "O 96 (In2Zn) 2.88 -0.20 -0.30", "Ga 38 (4 O) 2.92 0.12 0.12", "In 8 (6 O) 2.98 0.25 0.45", "O 102 (In3Ga) 3.06 -0.16 -0.29", "O 128 (In3Ga) 3.25 0.50 0.08", "In 27 (7 O, was 6 O) 3.31 0.15 0.10", "O 167 (In2Ga) 3.42 0.13 -0.02", "O 75 (In3Zn) 3.43 -0.06 -0.36", "In 6 (6 O) 3.53 0.25 -0.01", "Zn 61 (4 O) 3.60 -0.29 -0.09", "O 140 (In4) 3.72 0.30 -0.04", "In 30 (6 O) 3.72 -0.06 -0.03", "O 151 (In2Zn2) 3.75 -0.29 0.07", "O 123 (In3Zn) 3.82 0.43 -0.07", "O 78 (InGaZn) 3.89 -0.18 0.06"]}, "initial-state_shifts_in_r²SCAN_of_the_cell's_95_O_other_than_a_hydroxyl's": {"mean_change_from_the_perfect_film_of_the_12_within_4_Å_eV": -0.07, "greatest_eV": {"here": 0.66, "at_the_same_sites_in_the_perfect_film": 0.69}, "number_over_+0.8_eV": {"here": 0, "at_the_same_sites_in_the_perfect_film": 0}}, "rough_addition_to_the_shifts_beside_the_defect_if_it_were_alone,_with_no_background_or_free_carriers,_as_a_point_charge_in_the_film's_calculated_static_permittivity_eV": -0.2, "mean_seconds_for_one_hole_on_16_vCPUs,_with_the_last_two_starting_from_r²SCAN's_orbitals": {"the start in PBEsol": 265, "r²SCAN": 459, "LAK": 515, "HSE06": 3564}, "run_times": ["r²SCAN ground state, with core levels and field gradients, in VASP, 2 runs (168 to 169 atoms): 425 to 534 s each on 16 vCPUs (Intel Xeon).", "single points with a core hole in r²SCAN, then LAK, then HSE06, in VASP, 2 runs (169 atoms): 4,500 to 5,110 s each on 16 vCPUs (AMD EPYC).", "LAK ground state, with core levels and field gradients, in VASP (169 atoms): 772 s on 16 vCPUs (AMD EPYC).", "HSE06 ground state, with core levels and field gradients, in VASP (169 atoms): 3,131 s on 16 vCPUs (Intel Xeon)."]}